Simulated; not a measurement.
{"material": "amorphous Si₅₁H₄₉ at 1.760 g/cm³", "nominal_atomic_percent": {"H": 49.0, "Si": 51.0}, "how_its_cells_were_made": "Learned potentials (NEPs) cooled 6 melts of about 151 atoms (starting temperature 2200 to 2300 K) at 4.8 to 330 K/ps, at the stated density. Of several coolings of each, the amorphous one of lowest energy was annealed by the learned potential PET-MAD. The amorphous ones were 6 from NEP89. VASP, in r²SCAN+rVV10 without spin, then relaxed each glass's atoms at 0 K. Springs hindered gas molecules from forming while it was hot. The density is an input. So fast a quench leaves far more dangling bonds than a real film has, and the composition may really crystallise or unmix.", "cell": "Number 5 of 6. One cell's values scatter about the glass's.", "atoms_in_the_cell": {"H": 74, "Si": 77}, "structure": {"method": "A learned potential's quench, last relaxed in r²SCAN+rVV10 by our DFT code.", "cubic_cell_side_angstrom": 12.828, "positions_angstrom": {"H": [[3.82, 8.75, 8.18], [2.02, 0.03, 11.02], [3.54, 10.09, 0.37], [4.53, 0.52, 8.77], [5.0, 4.74, 2.81], [3.87, 9.84, 2.95], [12.17, 7.51, 1.42], [6.32, 7.48, 11.57], [12.02, 12.69, 3.12], [10.17, 4.63, 5.73], [4.63, 2.12, 7.85], [9.23, 3.01, 6.98], [1.02, 0.33, 6.05], [8.89, 2.27, 4.72], [4.1, 8.43, 4.31], [10.56, 11.79, 4.83], [1.32, 7.95, 6.25], [8.46, 1.09, 6.35], [9.22, 2.58, 11.04], [7.83, 0.1, 1.18], [9.28, 4.58, 2.52], [9.57, 7.17, 1.55], [12.04, 5.47, 0.8], [5.32, 8.97, 1.5], [7.21, 10.21, 3.41], [0.85, 5.85, 5.19], [9.53, 1.1, 0.05], [9.98, 5.2, 12.14], [0.01, 5.27, 2.92], [9.91, 11.9, 2.22], [10.53, 6.16, 9.21], [6.54, 8.0, 5.39], [7.38, 7.99, 0.9], [3.25, 2.4, 9.63], [6.27, 5.15, 0.72], [3.82, 2.87, 1.06], [10.96, 4.29, 10.6], [7.49, 6.04, 2.22], [10.21, 6.79, 3.48], [2.68, 10.53, 11.21], [9.73, 9.64, 2.93], [6.47, 1.36, 10.03], [7.17, 3.52, 2.94], [5.46, 2.23, 4.02], [1.5, 9.38, 4.86], [11.86, 5.87, 6.95], [2.66, 8.7, 10.39], [3.75, 10.01, 6.28], [0.79, 8.56, 12.52], [0.13, 11.64, 10.94], [5.09, 1.26, 12.12], [10.43, 3.23, 0.9], [2.46, 2.2, 7.32], [11.13, 9.5, 4.78], [7.9, 4.33, 5.1], [0.95, 12.41, 9.03], [5.24, 7.08, 9.15], [5.81, 11.86, 12.74], [6.41, 8.11, 2.9], [11.31, 7.7, 6.31], [0.12, 7.61, 3.64], [2.52, 4.38, 3.47], [11.31, 0.42, 1.12], [4.85, 2.87, 10.8], [7.54, 3.22, 0.03], [12.71, 10.96, 5.66], [1.63, 10.39, 7.57], [7.83, 3.56, 9.24], [2.27, 2.66, 12.11], [5.4, 2.58, 1.61], [12.43, 9.07, 7.48], [4.79, 8.92, 10.47], [9.92, 3.46, 9.21], [1.36, 10.96, 12.61]], "Si": [[4.12, 8.75, 0.66], [12.37, 3.89, 3.22], [3.14, 11.9, 10.89], [4.69, 7.59, 7.86], [6.36, 11.06, 9.42], [7.09, 0.92, 6.9], [0.36, 3.35, 5.35], [10.67, 11.86, 8.51], [12.24, 10.85, 9.92], [7.21, 0.4, 9.17], [2.46, 3.26, 0.64], [4.87, 7.83, 11.48], [3.46, 7.14, 3.91], [8.74, 5.92, 11.74], [4.47, 4.21, 5.79], [2.35, 5.53, 0.23], [6.51, 11.49, 3.69], [1.22, 11.78, 1.01], [0.86, 10.69, 4.58], [9.95, 1.35, 11.47], [0.1, 5.61, 12.44], [9.12, 7.16, 4.44], [9.59, 10.04, 7.5], [6.62, 4.26, 8.7], [4.21, 11.26, 3.19], [2.52, 1.31, 3.39], [3.96, 11.47, 6.55], [0.05, 7.74, 11.51], [10.24, 3.45, 2.36], [9.61, 9.76, 12.7], [10.41, 3.08, 7.87], [0.4, 8.12, 2.26], [12.21, 4.44, 7.19], [11.18, 0.21, 4.28], [2.36, 5.9, 9.2], [11.13, 9.19, 11.05], [9.45, 1.57, 3.53], [5.2, 5.59, 4.03], [4.2, 11.89, 8.85], [8.85, 5.29, 5.74], [6.68, 8.03, 6.87], [6.27, 2.35, 2.78], [2.07, 2.43, 8.74], [2.66, 12.18, 4.72], [12.35, 3.94, 10.96], [12.27, 1.64, 11.36], [6.23, 11.78, 5.99], [9.15, 12.49, 10.12], [4.62, 12.73, 12.5], [6.98, 4.52, 12.39], [7.59, 0.46, 2.6], [12.62, 1.15, 5.82], [7.07, 6.87, 3.37], [12.67, 0.79, 0.66], [9.14, 6.62, 9.51], [3.33, 12.7, 1.64], [2.58, 7.35, 1.75], [0.43, 0.95, 9.34], [3.71, 5.81, 11.11], [0.84, 2.32, 2.07], [5.39, 4.25, 10.72], [8.22, 10.46, 10.88], [7.28, 10.23, 7.42], [1.54, 7.98, 9.71], [10.43, 10.54, 1.95], [11.51, 1.06, 7.82], [12.79, 10.4, 2.43], [2.64, 3.36, 4.57], [1.94, 6.76, 5.62], [8.75, 7.69, 0.43], [3.41, 5.82, 7.13], [7.78, 6.06, 7.69], [9.4, 8.9, 9.55], [5.73, 2.8, 7.12], [0.77, 4.29, 9.05], [10.35, 8.69, 5.74], [0.64, 9.62, 8.38]]}}, "density": {"method": "It's an input.", "g_per_cm3": 1.76}, "pressure": {"method": "The static pressure at that density, in r²SCAN+rVV10 by our DFT code.", "known_error": "It was within 1.5 GPa of VASP's in 19 films. It depends on the quench, and isn't a prediction of a deposited film's stress.", "gpa": 2.7}, "thermal_conductivity": {"method": "Calculated by the harmonic theory of Allen and Feldman, in r²SCAN+rVV10 without spin, by our plane-wave PAW DFT code. That relaxed the cell's atoms again at its volume, to 0.003 eV/Å, and found its force constants by perturbation theory, at 500 eV and the k-point (¼, ¼, ¼). They were interpolated to 4×4×4 wavevectors, with the long-ranged forces of the Born charges. A mode's diffusivity sums its couplings to the others by the heat flux, and we gave that sum's delta function a Gaussian's standard deviation of 1.1 meV, which is four spacings of the lower half of the modes. The modes have Bose–Einstein statistics, and the structure is frozen at every temperature. Anharmonicity, the long free paths of sound waves, any electrons' heat and a film's interfaces are left out.", "known_error": "It failed its check, and can read far too low. For 17 films of silicon nitride, silicon and carbon at room temperature, it gave a median 0.7 of the measured value, and 0.4 to 1.0 for eight in ten. It told them apart no better than one constant does. Hydrogenated silicon came out at a third of the measured value, and a bulk diamond-like carbon at under a tenth. Three carbon films read 0.8 to 1.5 at room temperature, and 0.4 to 0.9 at 100 K.", "at_300_k_w_per_m_k": 0.471, "along_x_y_and_z_at_300_k_w_per_m_k": [0.45, 0.474, 0.488], "by_temperature_w_per_m_k": {"100 K": 0.286, "150 K": 0.358, "200 K": 0.408, "250 K": 0.444, "300 K": 0.471, "400 K": 0.503, "500 K": 0.522, "600 K": 0.533}}, "dielectric_response": {"method": "Perturbation theory in r²SCAN+rVV10 by our DFT code, on a shifted 2×2×2 mesh, with the ions' part from the harmonic modes at Γ. One soft mode can dominate that part in a cell.", "known_error": "These weren't checked against measurements, and defect levels in a quenched cell's gap can inflate them. In 16 cells the electronic constant was a median 7% above that of a method in VASP, and the static one 11%.", "electronic_dielectric_constant": 6.87, "static_dielectric_constant": 8.15, "mean_born_charges_e": {"H": -0.51, "Si": 0.49}}, "run_times": ["r²SCAN+rVV10 relaxation, perturbation theory with a field and Allen–Feldman sums in our DFT code (151 atoms): 2,110 s on 16 vCPUs (AMD EPYC)."]}